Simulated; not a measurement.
{"material": "amorphous ZrO₂ on monolayer WSe₂", "family": "amorphous insulators on monolayer channels", "design": {"channel": "WSe2", "host": "Zr", "guest": null, "share": 0.2, "nitrogen": 0}, "what": "band alignment of amorphous ZrO₂ and monolayer WSe₂, as the mean of 16 stacks", "method": "A stack is periodic, with one perfect trigonal prismatic sheet of 12 formula units between the two faces of a film of the insulator. The film was melted and quenched alone by the learned potential PET-MAD, with every mass set to 25 u, and four hydrogens on each face, which extra anions balance (two H₂O in an oxide). Restraints kept it within 21 Å, the anions apart, and each hydrogen on an anion near its face. That potential, with D3's dispersion, laid the sheet on the film and set the stack's height. Then r²SCAN+rVV10 relaxed its atoms for up to about eight steps at Γ, and r²SCAN at one other k-point lined up the sheet and the film's middle by the potentials at their atoms. The insulator's edges are medians over 6 cells of the glass alone, which PET-MAD quenched and r²SCAN relaxed. They are from PBE0 with 1/ε∞ of exact exchange, in one snapshot of PET-MAD's zero-point and 300 K vibrations. The sheet is cut from the 2H crystal, as r²SCAN+rVV10 relaxes that. Its edges are the free sheet's in HSE06, each moved as spin–orbit coupling moves r²SCAN's. The code is our DFT code, but for the crystal, the spin–orbit shifts and the glass's ε∞, which are VASP's. The optical permittivity is from r²SCAN in VASP.", "check_against_measurements": {"summary": "This method failed its check, against 20 barriers for holes by photoemission on MoS₂ and WS₂ of one or more layers. A change of insulator was 1.31 eV off (root mean square), where 0.5 was allowed and predicting no change gives 1.28. The values were 1.0 eV off, and the worst, one each of TiO₂ and ZnO, 2.5 eV. Three changes of channel on silica were 0.95 eV off, against 0.57. Six conduction edges by internal photoemission were from 0.4 eV too low to 1.4 eV too high. These figures are from before hydrogen was tethered to the anions in the melt. The channel's gap, which the barrier for electrons subtracts, is unchecked, as are the density, the permittivity and the bonds.", "properties": {}}, "caveats": ["The barriers rest on the dipoles of the film's faces, which the potential and the assumed amount of hydrogen set, and the standard errors leave that out. The potential feels no long-range field, and nothing keeps a film unpolarised. So a stack's barriers are for the film's middle, between faces whose own can differ by 2 eV. An insulator that is grown on a sheet may meet it quite differently, and its screening of the sheet's gap isn't included.", "A stack has a gap if r²SCAN gives it over 0.3 eV at its one k-point. The others are averaged in, and the mean is unsound if they are the majority.", "By our own rule, a cell is partly crystallised if its cations' strongest Bragg peak is over half a perfect crystal's. Glassy ones have 0.15 to 0.4 of it, and some lie between.", "The hybrid's gaps of these glasses can miss those of real films by about 2 eV either way. Silica's is 9.9 eV against a measured 8.9 (Afanas'ev and Stesmans, 2000).", "The quick quench leaves defects in some films, such as molecules of water, or silicon with under four anions."], "percent_of_stacks_with_a_gap": 100.0, "channel_gap_ev": 1.763, "values": {"electron_barrier_ev": 1.111, "hole_barrier_ev": 2.574, "insulator_gap_ev": 5.448, "density_g_cm3": 5.262, "optical_permittivity": 4.525}, "standard_errors_of_sampling": {"electron_barrier_ev": 0.063, "hole_barrier_ev": 0.06, "insulator_gap_ev": 0.046, "density_g_cm3": 0.034, "optical_permittivity": 0.04}, "standard_deviation_between_stacks_ev": 0.213, "with_the_glass_edges_from": {"r2scan": {"electron_barrier_ev": 0.685, "hole_barrier_ev": 1.812}, "hse06": {"electron_barrier_ev": 1.046, "hole_barrier_ev": 2.524}, "dielectric_dependent_pbe0_at_rest": {"electron_barrier_ev": 1.323, "hole_barrier_ev": 2.754}}, "partly_crystallised_but_counted_with_the_rest": {"stacks": "1 of 16", "cells_of_the_glass": "0 of 6"}, "estimate_for_four_sheets": {"how": "No such stack was calculated. Four free sheets' edges are placed by the potentials at their outermost sheet's atoms, in the monolayer's line-up. They are from a 6×6 k-mesh, which can widen the gap by about 0.1 eV.", "electron_barrier_ev": 1.227, "hole_barrier_ev": 2.631, "channel_gap_ev": 1.59}, "definitions": "The barrier for holes is the channel's valence edge less the insulator's, and that for electrons is the insulator's conduction edge less the channel's. By our own rule, the glass's valence edge passes over one filled level for every 20 anions, which in oxides usually puts it 0.2 to 0.7 eV under the highest, and with nitrogen can put it further. Its conduction edge passes over up to as many empty levels that are spread over fewer than ten atoms.", "run_times": ["r²SCAN and HSE06 on the channel in our DFT code, 2 runs (3 to 12 atoms): 24 to 45 s each on 16 vCPUs (AMD EPYC, Intel Xeon).", "melt, quench and vibrations of the glass with PET-MAD, 6 runs (99 atoms): 888 to 1,535 s each on 4 vCPUs (AMD EPYC, Intel Xeon).", "r²SCAN relaxation of the glass in our DFT code, 6 runs (99 atoms): 70 to 394 s each on 16 vCPUs (AMD EPYC, Intel Xeon).", "levels of the glass in our DFT code, once with HSE06 and twice with dielectric-dependent PBE0, 6 runs (99 atoms): 195 to 486 s each on 16 vCPUs (AMD EPYC, Intel Xeon).", "melt and quench of the film with PET-MAD, 16 runs (129 atoms): 1,413 to 2,103 s each on 4 vCPUs (AMD EPYC).", "relaxation of the sheet on the film with PET-MAD and D3, 16 runs (165 atoms): 220 to 717 s each on 4 vCPUs (AMD EPYC, Intel Xeon).", "r²SCAN+rVV10 relaxation of the stack in our DFT code, 16 runs (165 atoms): 67 to 213 s each on 16 vCPUs (AMD EPYC, Intel Xeon)."]}